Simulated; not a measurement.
{"formula": "Co2Ni5Pt2", "space_group": "C2/m", "property": "electric field gradients and quadrupole couplings", "method": {"name": "r²SCAN", "program": "our DFT code", "known_error": "These runs use our DFT code's usual PAW data, as the ground state did."}, "notes": ["The gradients are for atoms at rest. Vzz is the tensor's principal value of largest size. A coupling is the size of eQVzz/h, for the isotope's tabulated quadrupole moment Q (Stone, IAEA, INDC(NDS)-0833, 2021). A site's number counts its element's sites in the structure's order.", "Spin–orbit coupling is left out, which can move the gradients at and beside Pt. In our tests it moved some heavy elements' by next to nothing, and Bi's in Bi₂Se₃ by over half.", "We haven't compared a gradient at Pt with measurement, so the known error doesn't cover it.", "The gradients are those of the magnetic state, whose order, uneven filling of the orbitals or slight distortion can give a site a gradient or an asymmetry that the structure's symmetry forbids. Where it makes a site's atoms differ, the largest is given. An NQR line leaves out the hyperfine field of that order, which would split it.", "The remaining notes are on the crystal's structure and ground state.", "r²SCAN puts the magnetic metals Cr, Fe and Co too low in energy beside many of their compounds, so one that has been made can seem unstable, most of all where that element is among its competing phases.", "r²SCAN can give a metal moments that are too large, or that the real one lacks, and can choose the wrong order."], "caution": "Some of these results are doubtful; see the notes after them.", "values": {"sites": {"Co": {"Vzz_1e21_V_per_m2": -5.01, "asymmetry": 0.47, "isotope": "59Co", "quadrupole_coupling_size_MHz": 50.9, "highest_NQR_line_MHz": 10.7}, "Ni1": {"Vzz_1e21_V_per_m2": 1.38, "asymmetry": 0.93, "isotope": "61Ni", "quadrupole_coupling_size_MHz": 5.42, "highest_NQR_line_MHz": 3.08}, "Ni2": {"Vzz_1e21_V_per_m2": 2.48, "asymmetry": 0.78, "isotope": "61Ni", "quadrupole_coupling_size_MHz": 9.71, "highest_NQR_line_MHz": 5.33}, "Ni3": {"Vzz_1e21_V_per_m2": -1.05, "asymmetry": 0.99, "isotope": "61Ni", "quadrupole_coupling_size_MHz": 4.1, "highest_NQR_line_MHz": 2.36}, "Pt": {"Vzz_1e21_V_per_m2": 4.42, "asymmetry": 0.33, "Vzz_axis": "along b"}}}, "structure": {"cell": {"a": 10.781, "b": 3.634, "c": 5.721, "beta": 108.23}, "sites": [["Co", "4i", 0.4412, 0, 0.6697], ["Ni", "2a", 0, 0, 0], ["Ni", "4i", 0.2172, 0, 0.3287], ["Ni", "4i", 0.3376, 0, 0.9912], ["Pt", "4i", 0.1146, 0, 0.6749]], "relaxed_in": "r²SCAN", "starting_structure": "a calculated one from the Alexandria database"}, "ground_state": {"method": "r²SCAN", "program": "our DFT code", "energy_above_hull_meV_per_atom": 33, "magnetic_order": "ferromagnetic"}, "notes_on_the_results": {"notes": ["By Löwdin's projections in our DFT code, Pt's d orbitals hold 9.06 electrons, and dxy + dx²−y² − (dxz + dyz)/2 − dz² is −0.03, with z along the axis of Vzz. These counts move charge from anions to cations, so they compare only between sites with like neighbours, and to about 0.03 electron. A positive imbalance makes Vzz more positive, but uneven p orbitals, which aren't counted, often outweigh it.", "The gradient at Pt is what is left of large parts that cancel.", "The gradient at Ni1, Ni2 and Ni3 is less sure than the known error says. In our repeats of gradients over 0.3 × 10²¹ V/m² that passed our other checks, our DFT code's and VASP's sizes differed by over a quarter at 17 of 48 sites of Ni, against 4% of the sites of most other elements.", "At Co, Ni1, Ni2 and Ni3, a coarser mesh of k-points may change the gradient by up to a quarter, or by 0.04 × 10²¹ V/m² where it is small.", "Where the asymmetry is near 1, Vzz's sign and axis say little."]}, "run_times": {"this_property": ["Our DFT code, r²SCAN single point with electric field gradients (9 atoms, 4,200 k-points, spin-polarised): 9.2 min on 16 vCPUs (Intel Xeon).", "Our DFT code, r²SCAN single point with electric field gradients on a coarser k-mesh as a check (9 atoms, 1,760 k-points, spin-polarised): 2.6 min on 16 vCPUs (Intel Xeon).", "Our DFT code, r²SCAN single point (9 atoms, 972 k-points, spin-polarised): 2.0 min on 16 vCPUs (AMD EPYC).", "Together these used 3.7 vCPU-hours."]}}